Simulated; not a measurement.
{"formula": "Sr2MgSi2O7", "space_group": "P-42_1m", "property": "relaxed structure and ground state", "method": {"name": "SCAN", "program": "VASP 6.6.1", "in_general": "The crystal is relaxed with density functional theory in VASP, a plane-wave PAW code, using SCAN, a meta-GGA functional, with spin. DFT starts from a learned potential's guess (PET-MAD or PET-OMat) where that lies near the starting structure, and from the starting structure too where the guess goes far. A few collinear magnetic orders are tried wherever a moment survives, and the relaxation keeps the starting symmetry unless such an order lowers it. All this is at 0 K, for perfectly ordered crystals, without zero-point energy, spin–orbit coupling, a Hubbard U or long-range dispersion forces. VASP gives the energies, forces and stresses, and our own optimiser moves the atoms and the cell, with the stress corrected for the finite cutoff."}, "values": {"volume_Å3_per_atom": 13.67, "density_g_per_cm3": 3.72, "formation_energy_eV_per_atom": -3.264, "band_gap_eV": 5.17, "least_direct_gap_eV": 5.44, "magnetic_order": "none"}, "structure": {"cell": {"a": 7.987, "c": 5.142}, "sites": [["Sr", "4e", 0.1648, 0.6648, 0.4923], ["Mg", "2a", 0, 0, 0], ["Si", "4e", 0.361, 0.861, 0.0555], ["O", "2c", 0, 0.5, 0.8378], ["O", "4e", 0.3599, 0.8599, 0.744], ["O", "8f", 0.0792, 0.1897, 0.8018]], "relaxed_in": "SCAN", "starting_structure": "a measured one from the Crystallography Open Database", "before_relaxation": {"space_group": "P-42_1m", "cell": {"a": 8.011, "c": 5.164}, "sites": [["Sr", "4e", 0.1659, 0.6659, 0.4926], ["Mg", "2a", 0, 0, 0], ["Si", "4e", 0.3647, 0.8647, 0.0542], ["O", "2c", 0, 0.5, 0.842], ["O", "4e", 0.3616, 0.8616, 0.7494], ["O", "8f", 0.0788, 0.1947, 0.8111]]}}, "measured": ["Measured at 293 K: a = 8.011 Å and c = 5.164 Å (Endo et al., Inorganic Chemistry, 2010; COD 4317123). The relaxed volume is 1.0% smaller. In the measured cell, the relaxed fractional coordinates put every atom within 0.07 Å of its measured place."], "notes_on_the_results": {"notes": ["Relaxed Sr₂MgSi₂O₇: space group P-42_1m, 24 atoms in the primitive cell, 13.67 Å³ per atom, 3.72 g/cm³", "Neighbours: Sr has 8 O at 2.55 to 2.77 Å. Mg has 4 O at 1.93 Å [MgO₄ tetrahedron, angles 106 to 116°]. Si has 4 O (1 at 1.60, 2 at 1.62 and 1 at 1.66 Å) [SiO₄ tetrahedron, angles 103 to 117°]. O1 has 2 Si at 1.66 Å (141° apart) and 2 Sr at 2.57 Å. O2 has 1 Si at 1.60 Å and 3 Sr (1 at 2.56 and 2 at 2.73 Å). O3 has 1 Si at 1.62 Å, 1 Mg at 1.93 Å and 2 Sr at 2.55 and 2.77 Å. The shortest Mg–Si distance is 3.10 Å, Si–Si 3.14 Å, Sr–Si 3.16 Å, Sr–Sr 3.72 Å and Sr–Mg 3.91 Å.", "Formation energy: −3.264 eV per atom, from fcc Sr (space group Fm-3m, ferromagnetic in SCAN, unlike the real metal), hcp Mg (space group P6_3/mmc), Si (space group Fd-3m) and O₂ molecules.", "Magnetism: no moments survive from a start with parallel spins.", "Band gap (SCAN): 5.17 eV, indirect, from Z to Γ. The least direct gap is 5.44 eV, at Γ."]}, "run_times": {"this_calculation": ["VASP, SCAN single point, 2 runs (24 atoms): 7.2 min (16 k-points, spin-polarised, light settings) and 7.7 min (72 k-points) on 4 vCPUs (AMD EPYC).", "The learned potential PET-OMat, finite-difference Hessian to precondition DFT's relaxation (24 atoms): 9 s on 4 vCPUs (Intel Xeon).", "VASP, SCAN relaxation (24 atoms, 16 k-points, 3 steps): 5.0 min on 16 vCPUs (AMD EPYC).", "VASP, SCAN single point with band energies (24 atoms, 24 k-points, bands at 51 k-points): 10 min on 16 vCPUs (AMD EPYC).", "Together these used 5.1 vCPU-hours."]}}